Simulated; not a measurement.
{"formula": "BaAuGa2", "space_group": "Cmcm", "property": "relaxed structure and formation energy", "method": {"name": "r²SCAN", "program": "our DFT code", "known_error": "On alloys and other crystals with few anions or none in our tests, it missed measured formation enthalpies by 0.05 eV per atom and volumes by 1.5% on average. Its competing phases and elements may have used any of our builds. Put on one zero, their energies agreed within 0.13 meV per atom in nine of ten, but about one magnetic run in fifty ended in another state."}, "notes": ["A learned potential took the relaxation's first steps, and DFT finished it. No distortion of lower symmetry was looked for, except any that an order of spins or orbitals brings, so the crystal may be unstable against one.", "The values with spin–orbit coupling rest on a further run, with no atom moved. All the others leave it out. In our tests on six compounds, our DFT code and VASP differed by 0.01 eV per atom on average in the coupling's effect on the formation energy.", "The hull is built from a list of measured and predicted phases of these elements, in the same method. Most of those were relaxed by a learned potential and then loosely by DFT, which in a few left the potential's cell as it was.", "In our tests the cohesive energies of 22 transition metals missed by 0.4 eV per atom on average, and a compound carries its elements' errors in proportion.", "The states at the Fermi level are averaged over about 0.1 eV.", "The formation energy is relative to bcc Ba, fcc Au and α-Ga.", "Our list of phases has no other structure of this formula, so none was compared."], "structure": {"cell": {"a": 4.357, "b": 12.469, "c": 7.314}, "sites": [["Ba", "4c", 0, 0.0528, 0.25], ["Au", "4c", 0, 0.7767, 0.25], ["Ga", "8f", 0, 0.3305, 0.0629]], "relaxed_in": "r²SCAN", "before_relaxation": {"source": "a calculated one from the Alexandria database", "space_group": "Cmcm", "cell": {"a": 4.427, "b": 12.451, "c": 7.403}, "sites": [["Ba", "4c", 0, 0.0552, 0.25], ["Au", "4c", 0, 0.7783, 0.25], ["Ga", "8f", 0, 0.3342, 0.0619]]}}, "values": {"formation_energy_eV_per_atom": -0.583, "energy_above_hull_meV_per_atom": 65, "cohesive_energy_eV_per_atom": 3.37, "band_gap_eV": 0.0, "states_at_fermi_level_per_eV_per_atom": 0.4, "unenhanced_sommerfeld_coefficient_mJ_per_K2_per_mol_of_atoms": 0.94, "density_g_per_cm3": 7.92, "volume_Å3_per_atom": 24.83, "magnetic_order": "none", "formation_energy_with_spin_orbit_eV_per_atom": -0.599, "band_gap_with_spin_orbit_eV": 0.0, "states_at_fermi_level_with_spin_orbit_per_eV_per_atom": 0.4, "dimensions_of_bonding": 3, "is_polar": false, "nearest_neighbours_Å": {"Au–Ga": 2.65, "Ba–Au": 3.44}, "neighbours": {"Ba": "3 Au (1 at 3.44 and 2 at 3.54 Å), 10 Ga (4 at 3.48, 2 at 3.72 and 4 at 3.78 Å) and 2 Ba at 3.89 Å", "Au": "6 Ga (2 at 2.65 and 4 at 2.66 Å) and 3 Ba (1 at 3.44 and 2 at 3.54 Å)", "Ga": "3 Au (1 at 2.65 and 2 at 2.66 Å), 3 Ga (1 at 2.74 and 2 at 3.10 Å) and 5 Ba (2 at 3.48, 1 at 3.72 and 2 at 3.78 Å)"}, "lowest_mixture_of_other_formulas": [{"formula": "BaAuGa3", "space_group": "Cmcm", "share_of_atoms": 0.625, "formation_energy_eV_per_atom": -0.594, "structure_is_by_analogy": true}, {"formula": "BaAuGa", "space_group": "P2_13", "share_of_atoms": 0.375, "formation_energy_eV_per_atom": -0.738, "structure_is_from": "OQMD"}], "energy_above_that_mixture_meV_per_atom": 65}, "notes_on_the_results": {"notes": ["No moments survive from a start with parallel spins."]}, "run_times": {"relaxation_and_ground_state": ["The learned potential PET-MAD, first guess at the structure, which DFT may not use (8 atoms): 13 s on 4 vCPUs (AMD EPYC).", "Our DFT code, r²SCAN single point, 4 runs (8 atoms): from 9 s (162 k-points, light settings) to 23 s (480 k-points) on 4 vCPUs (AMD EPYC), summing to 61 s.", "Our DFT code, r²SCAN relaxation (8 atoms, 192 k-points, 5 steps): 11 s on 16 vCPUs (AMD EPYC).", "Our DFT code, r²SCAN single point with band energies (8 atoms, 240 k-points, bands at 208 k-points): 11 s on 16 vCPUs (AMD EPYC).", "Our DFT code, r²SCAN single point with density of states (8 atoms, 96 k-points, 768-point k-mesh for the density of states): 20 s on 4 vCPUs (AMD EPYC).", "Our DFT code, r²SCAN+SOC single point with density of states (8 atoms, 96 k-points, 768-point k-mesh for the density of states): 30 s on 16 vCPUs (AMD EPYC).", "Together these used 20 vCPU-minutes."]}}